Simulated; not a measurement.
{"formula": "TaRu2", "space_group": "Cmmm", "property": "Mössbauer parameters", "of": {"nucleus": "99Ru"}, "method": {"name": "r²SCAN", "program": "dft", "known_error": "In our tests its isomer shifts missed 11 measured ones by 0.06 mm/s on average, of a range of 1.9."}, "notes": ["The parameters are for atoms at rest. Velocities are for the γ ray of 89.4 keV. The coupling is eQVzz, for the excited level's tabulated quadrupole moment Q of +231 mb (Stone, IAEA, INDC(NDS)-0833, 2021). A site's number counts its element's sites in the structure's order.", "The isomer shift is against Ru metal, from the density at the nucleus by a straight line that is fitted to the measured shifts of 11 sites. Four of those are complex ions, which we calculated in salts of our own choice. We haven't compared this nucleus's calculated couplings with measured ones.", "Spin–orbit coupling is left out, which can move the gradients at and beside Ta. In our tests it moved some heavy elements' by next to nothing, and Bi's in Bi₂Se₃ by over half."], "values": {"sites": {"Ru1": {"isomer_shift_mm_per_s": 0.04, "quadrupole_coupling_mm_per_s": -0.11, "Vzz_1e21_V_per_m2": -1.46, "asymmetry": 0.42, "Vzz_axis": "along c"}, "Ru2": {"isomer_shift_mm_per_s": 0.07, "quadrupole_coupling_mm_per_s": -0.25, "Vzz_1e21_V_per_m2": -3.17, "asymmetry": 0.17, "Vzz_axis": "along a"}, "Ru3": {"isomer_shift_mm_per_s": 0.0, "quadrupole_coupling_mm_per_s": -0.33, "Vzz_1e21_V_per_m2": -4.3, "asymmetry": 0.68, "Vzz_axis": "along b"}}, "mean_isomer_shift_mm_per_s": 0.03}, "structure": {"cell": {"a": 3.908, "b": 12.121, "c": 3.788}, "sites": [["Ta", "4i", 0, 0.3461, 0], ["Ru", "2a", 0, 0, 0], ["Ru", "2c", 0.5, 0, 0.5], ["Ru", "4j", 0, 0.1641, 0.5]], "relaxed_in": "r²SCAN", "starting_structure": "a calculated one from the Open Quantum Materials Database"}, "ground_state": {"method": "r²SCAN", "program": "dft", "energy_above_hull_meV_per_atom": 90, "magnetic_order": "none"}, "notes_on_the_results": {"notes": ["By Löwdin's projections, Ru1's d orbitals hold 7.26 electrons, and dxy + dx²−y² − (dxz + dyz)/2 − dz² is +0.01, with z along the axis of Vzz; Ru2's d orbitals hold 7.28 electrons, and dxy + dx²−y² − (dxz + dyz)/2 − dz² is +0.04, with z along the axis of Vzz; Ru3's d orbitals hold 7.30 electrons, and dxy + dx²−y² − (dxz + dyz)/2 − dz² is +0.03, with z along the axis of Vzz. These counts move charge from anions to cations, so they compare only between sites with like neighbours, and to about 0.03 electron. A positive imbalance makes Vzz more positive, but uneven p orbitals, which aren't counted, often outweigh it.", "The remaining notes are on the crystal's structure and ground state.", "Another structure of this formula, one from Alexandria in space group Pnma, lies 49 meV per atom below the crystal."]}, "run_times": {"this_property": ["r²SCAN single point with electric field gradients (6 atoms, 4,500 k-points): 19 s on 16 vCPUs (Intel Xeon).", "r²SCAN single point with electric field gradients (6 atoms, 2,080 k-points): 23 s on 4 vCPUs (Intel Xeon).", "r²SCAN single point (6 atoms, 972 k-points): 16 s on 4 vCPUs (Intel Xeon).", "Together these used 7.7 vCPU-minutes."]}}